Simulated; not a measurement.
{"material": "amorphous Si₆₈H₃₂ at 1.842 g/cm³", "family": "covalent amorphous films", "design": {"base": "Si", "second": "H", "second_percent": 32, "third": null, "third_percent": 0, "fourth": null, "fourth_percent": 0, "packing": 85}, "nominal_atomic_percent": {"H": 32.0, "Si": 68.0}, "method": "One cell of this glass, which learned potentials quenched from the melt and DFT then relaxed. One cell's values scatter about the glass's. Springs hindered gas molecules from forming while it was hot, and where there is Si they also hinder any O from bonding to C or H. The density is an input. So fast a quench leaves far more dangling bonds than a real film has, and the composition may really crystallise or unmix. VASP then calculated the cells in r²SCAN+rVV10 at one k-point, without spin. A cell counts as relaxed if no force is over 0.15 eV/Å. A learned potential proposes how the ions follow a strain or a field, and directions in which it slides are pinned. That can leave one cell's modulus a fifth too high. The moduli are Voigt's averages, an upper bound. Neighbours are counted within 0.4 Å of the sum of their covalent radii but not across four-membered rings, and their means are over the atoms other than hydrogen. The mean bond length averages each kind of bond's median, and leaves out bonds to hydrogen. The formation energy is from the elements' crystals and molecules, whose runs had their own cutoff and k-meshes, with no correction. The electrons' responses are plain r²SCAN's. The spectrum is of independent electrons on a finer mesh, with the empty bands raised by HSE06's shift. The index is at 633 nm, from ε∞ in a finite field, with that spectrum's dispersion. A defect's absorption can pull a cell's index below √ε∞.", "check_against_measurements": {"summary": "Against measurements on deposited films, at their measured densities, this method's mean error, and its root-mean-square error in a change, were: Young's modulus 15% high and 31% (9 cases, and 4 with no value); index 31% high and 76% (10 cases, and 7 with no value); dielectric constant κ 4% low and 23% (13 cases, and 1 with no value). Over amorphous materials of all sorts, they were 1% high and 2% for 50 bond lengths, and 1% high and 13% for 53 coordination numbers. The index did no better than predicting no change. No formation energy or thermal conductivity was compared.", "properties": {"Young's modulus": {"bar": "missed, with an error in a change of 31%, against a bar of 22% and 143% for predicting no change", "least_change_taken_as_resolved": "37%"}, "dielectric constant κ": {"bar": "missed, with an error in a change of 23%, against a bar of 15% and 40% for predicting no change", "least_change_taken_as_resolved": "27%"}, "mean bond length": {"bar": "missed, with an error in a change of 2.7% among films, against a bar of 2% and 22% for predicting no change", "least_change_taken_as_resolved": "4%"}, "mean coordination number": {"bar": "missed, with an error in a change of 13% (15% among films), against a bar of 10% and 69% for predicting no change", "least_change_taken_as_resolved": "17%"}}, "failed": {"refractive index": "an error in a change of 76%, against a bar of 3.5% and 18% for predicting no change"}}, "caution": "Some of these results are doubtful; see the notes after them.", "atoms_in_the_cell": {"H": 42, "Si": 90}, "density_g_per_cm3": 1.842, "youngs_modulus_gpa": 56.495, "mean_coordination": 3.989, "mean_bond_length_angstrom": 2.353, "formation_energy_ev_per_atom": 0.209, "pressure_gpa": 0.2, "bulk_modulus_gpa": 37.268, "shear_modulus_gpa": 22.646, "failures": [], "structure_from_the_learned_potential": {"cubic_cell_side_angstrom": 13.232, "positions_angstrom": {"H": [[1.838, 7.714, 8.431], [0.602, 3.542, 3.725], [2.915, 10.413, 0.941], [0.194, 6.494, 3.293], [3.552, 6.151, 11.703], [1.131, 0.172, 1.481], [0.902, 1.566, 5.08], [0.408, 0.027, 8.47], [0.817, 10.203, 2.075], [11.22, 4.758, 1.008], [0.396, 6.9, 0.778], [4.506, 9.101, 12.613], [10.345, 11.086, 12.666], [0.481, 6.102, 9.091], [4.582, 7.215, 1.215], [1.184, 12.658, 5.797], [1.307, 4.256, 1.586], [0.368, 4.422, 12.041], [11.189, 10.969, 10.552], [11.256, 6.077, 11.743], [12.096, 10.267, 6.517], [12.693, 8.008, 9.82], [3.272, 12.116, 12.024], [3.958, 1.556, 12.441], [11.815, 12.781, 3.252], [2.093, 0.898, 11.051], [9.483, 3.398, 13.226], [3.994, 6.301, 8.982], [2.029, 2.976, 12.47], [8.07, 0.714, 0.466], [12.489, 2.32, 12.19], [1.765, 3.905, 5.708], [1.903, 7.731, 12.323], [11.979, 8.347, 1.238], [0.069, 8.778, 7.688], [10.137, 12.784, 0.886], [13.057, 11.466, 9.187], [10.799, 7.884, 10.786], [8.555, 12.071, 12.137], [10.355, 1.629, 11.865], [10.452, 1.572, 3.478], [4.478, 12.342, 0.776]], "Si": [[10.137, 5.315, 8.809], [7.855, 5.094, 9.317], [6.804, 7.666, 0.762], [7.183, 11.445, 1.9], [0.472, 2.993, 9.326], [4.68, 4.113, 6.844], [4.289, 12.642, 4.883], [6.851, 4.675, 7.347], [5.142, 10.162, 6.777], [6.311, 11.879, 7.791], [12.775, 1.393, 5.665], [4.952, 10.377, 4.489], [9.156, 7.029, 1.691], [2.09, 9.49, 1.761], [3.069, 6.588, 3.869], [10.752, 4.858, 11.051], [8.185, 9.157, 9.376], [8.206, 0.896, 5.367], [8.247, 6.609, 12.425], [6.505, 6.297, 10.831], [12.646, 3.525, 11.332], [8.17, 12.804, 10.907], [5.515, 9.826, 11.784], [10.867, 9.129, 4.131], [1.66, 3.338, 2.71], [8.967, 10.024, 5.292], [9.469, 8.327, 11.259], [7.17, 9.98, 3.749], [10.635, 5.09, 4.312], [8.623, 4.23, 12.325], [7.972, 3.092, 10.404], [3.453, 4.962, 8.606], [6.509, 1.349, 0.187], [7.306, 9.893, 0.129], [8.333, 3.513, 2.466], [4.049, 0.934, 3.142], [6.011, 8.427, 9.92], [2.633, 8.436, 7.405], [11.683, 10.897, 9.147], [11.843, 3.574, 5.691], [4.65, 5.142, 11.808], [10.319, 3.336, 7.476], [8.842, 13.043, 1.568], [4.322, 12.04, 9.063], [8.346, 4.583, 4.521], [5.459, 13.068, 1.632], [6.799, 3.608, 0.702], [10.658, 1.233, 8.571], [6.815, 6.954, 6.683], [9.722, 12.264, 5.705], [0.6, 6.716, 4.719], [2.378, 1.893, 9.978], [10.157, 4.926, 2.053], [1.427, 8.872, 5.336], [1.736, 7.491, 0.547], [12.662, 10.37, 5.14], [11.865, 12.603, 4.736], [3.182, 8.963, 3.792], [12.895, 1.242, 8.04], [8.64, 8.413, 7.144], [0.614, 4.781, 6.087], [5.007, 8.087, 7.741], [11.428, 7.075, 5.205], [4.076, 3.481, 10.296], [8.224, 11.472, 9.027], [9.648, 9.834, 13.049], [8.989, 1.423, 3.223], [5.14, 1.905, 7.496], [2.519, 12.539, 6.433], [4.604, 5.01, 4.661], [10.141, 12.249, 7.972], [3.093, 2.392, 0.089], [6.652, 6.167, 4.521], [3.279, 0.708, 8.174], [10.655, 7.248, 7.448], [4.569, 11.906, 11.324], [8.33, 3.123, 6.316], [2.118, 1.229, 1.859], [4.011, 3.343, 3.136], [6.073, 0.445, 11.32], [5.922, 2.179, 9.767], [9.578, 1.414, 10.614], [12.14, 8.659, 8.6], [10.644, 8.796, 1.727], [7.326, 7.743, 2.987], [6.09, 0.283, 6.131], [1.129, 4.993, 8.343], [3.45, 6.266, 1.562], [4.469, 4.19, 0.866], [3.008, 10.683, 7.729]]}}, "structure_relaxed_by_dft": {"cubic_cell_side_angstrom": 13.232, "positions_angstrom": {"H": [[1.857, 7.663, 8.407], [0.676, 3.572, 3.809], [2.937, 10.408, 0.942], [0.203, 6.478, 3.306], [3.513, 6.168, 11.591], [1.134, 0.227, 1.522], [0.946, 1.551, 5.08], [0.446, 0.029, 8.486], [0.845, 10.232, 2.117], [11.218, 4.717, 1.003], [0.408, 6.882, 0.892], [4.388, 9.112, 12.524], [10.195, 11.086, 12.713], [0.446, 6.088, 9.148], [4.692, 7.134, 1.2], [1.193, 12.628, 5.758], [1.341, 4.339, 1.65], [0.41, 4.532, 11.941], [11.143, 10.96, 10.559], [11.276, 6.144, 11.705], [12.045, 10.218, 6.534], [12.667, 8.015, 9.861], [3.266, 12.151, 12.035], [3.94, 1.519, 12.493], [11.845, 12.75, 3.259], [2.1, 0.876, 11.013], [9.484, 3.413, 13.232], [3.996, 6.301, 8.997], [1.974, 2.934, 12.43], [8.133, 0.762, 0.417], [12.539, 2.425, 12.275], [1.789, 3.885, 5.779], [1.852, 7.702, 12.358], [11.957, 8.38, 1.2], [0.101, 8.785, 7.724], [10.147, 12.779, 0.895], [13.061, 11.455, 9.228], [10.751, 7.893, 10.741], [8.514, 12.052, 12.156], [10.407, 1.641, 11.885], [10.462, 1.551, 3.493], [4.468, 12.334, 0.776]], "Si": [[10.147, 5.305, 8.789], [7.862, 5.077, 9.288], [6.637, 7.599, 0.76], [7.172, 11.433, 1.878], [0.471, 2.995, 9.332], [4.671, 4.138, 6.823], [4.281, 12.634, 4.846], [6.85, 4.668, 7.333], [5.156, 10.187, 6.771], [6.296, 11.913, 7.812], [12.816, 1.379, 5.67], [4.955, 10.357, 4.476], [9.145, 6.98, 1.676], [2.104, 9.494, 1.777], [3.097, 6.554, 3.882], [10.754, 4.909, 11.05], [8.149, 9.18, 9.367], [8.201, 0.857, 5.354], [8.207, 6.618, 12.437], [6.525, 6.294, 10.805], [12.66, 3.577, 11.338], [8.178, 12.813, 10.927], [5.452, 9.814, 11.732], [10.844, 9.107, 4.115], [1.707, 3.397, 2.757], [8.964, 10.028, 5.283], [9.419, 8.317, 11.233], [7.174, 9.951, 3.725], [10.664, 5.074, 4.325], [8.644, 4.257, 12.322], [7.995, 3.082, 10.411], [3.455, 4.963, 8.604], [6.538, 1.358, 0.189], [7.191, 9.833, 0.136], [8.324, 3.509, 2.476], [4.072, 0.963, 3.13], [5.985, 8.411, 9.872], [2.634, 8.428, 7.398], [11.681, 10.893, 9.163], [11.873, 3.555, 5.694], [4.623, 5.176, 11.79], [10.324, 3.316, 7.467], [8.839, 13.047, 1.554], [4.3, 12.084, 9.054], [8.401, 4.556, 4.55], [5.463, 13.063, 1.623], [6.786, 3.632, 0.724], [10.681, 1.231, 8.595], [6.844, 6.942, 6.674], [9.748, 12.253, 5.712], [0.588, 6.72, 4.741], [2.392, 1.892, 9.96], [10.171, 4.892, 2.062], [1.415, 8.867, 5.329], [1.735, 7.487, 0.596], [12.639, 10.342, 5.162], [11.894, 12.584, 4.746], [3.199, 8.932, 3.799], [12.915, 1.23, 8.045], [8.637, 8.428, 7.15], [0.632, 4.784, 6.109], [5.016, 8.085, 7.682], [11.444, 7.066, 5.212], [4.095, 3.475, 10.282], [8.216, 11.493, 9.028], [9.541, 9.798, 13.054], [8.995, 1.421, 3.217], [5.142, 1.93, 7.468], [2.522, 12.527, 6.414], [4.681, 5.013, 4.647], [10.149, 12.255, 7.981], [3.065, 2.424, 0.07], [6.717, 6.14, 4.515], [3.266, 0.745, 8.122], [10.653, 7.246, 7.445], [4.555, 11.939, 11.321], [8.319, 3.071, 6.326], [2.119, 1.288, 1.887], [4.074, 3.362, 3.138], [6.071, 0.463, 11.308], [5.944, 2.19, 9.738], [9.612, 1.417, 10.646], [12.148, 8.649, 8.613], [10.609, 8.776, 1.708], [7.307, 7.717, 2.945], [6.07, 0.285, 6.115], [1.12, 5.009, 8.372], [3.46, 6.264, 1.596], [4.432, 4.234, 0.781], [3.021, 10.676, 7.728]]}}, "notes_on_the_results": {"known_limit": "A later test found that the cells of amorphous Si₆₈H₃₂ at 1.842 g/cm³ (a packing of 85) have partly unmixed. On average, Si is 88% of the atoms in a cell's richer half and 50% in the other, where a random mix would give about 75% and 61%. The means over the cells may therefore depend on their size, and needn't be a uniform film's. "}, "run_times": ["melt and quenches on learned NEPs in LAMMPS, and an anneal on PET-MAD-S 1.6, 6 runs (131 to 132 atoms): 2,768 to 7,304 s each on 4 vCPUs (AMD EPYC, Intel Xeon).", "r²SCAN+rVV10 relaxation in VASP, 6 runs (131 to 132 atoms): 232 to 776 s each on 16 vCPUs (AMD EPYC, Intel Xeon).", "r²SCAN response to a field in VASP, with no result, 2 runs: 47 to 70 s each on 16 vCPUs (AMD EPYC, Intel Xeon).", "r²SCAN+rVV10 elastic constants in VASP, 6 runs (131 to 132 atoms): 637 to 1,149 s each on 16 vCPUs (AMD EPYC, Intel Xeon).", "HSE06 levels in VASP, 4 runs (131 atoms): 90 to 127 s each on 16 vCPUs (AMD EPYC, Intel Xeon).", "r²SCAN optical spectrum in VASP, 4 runs (131 atoms): 322 to 640 s each on 16 vCPUs (AMD EPYC, Intel Xeon).", "r²SCAN response to a field in VASP, 2 runs (131 atoms): 432 to 1,283 s each on 16 vCPUs (AMD EPYC, Intel Xeon).", "r²SCAN+rVV10 force constants in VASP, 2 runs (131 atoms): 404 to 622 s each on 16 vCPUs (AMD EPYC, Intel Xeon)."]}